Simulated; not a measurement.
{"formula": "Hg2Cr2TiS6", "space_group": "C2/m", "property": "magnetic ground state among collinear orders", "method": {"name": "r²SCAN+rVV10", "program": "dft", "known_error": "On metals of V to Ni other than oxides and halides in our tests, it told rightly whether a magnet has a net moment or is an antiferromagnet in 82 of 96, made strong magnets' net moments 14% too large on average, and gave moments to 13 of 22 that have no magnetic order. Its competing phases and elements may have used any of our builds. Put on one zero, their energies agreed within 0.13 meV per atom in nine of ten, but about one magnetic run in fifty ended in another state."}, "notes": ["The moments are spins alone, and a site's is that within a sphere whose radius is about 0.4 of its atom's shortest bond.", "A label such as S2 counts that element's sites, in the structure's order.", "The values with spin–orbit coupling rest on a further run, with no atom moved and the spins started along c. All the others leave it out.", "Plain r²SCAN's moments in the antiferromagnetic metals that we tested were about right where the measured ones are large, but 1 to 2 μB too high where those are about 2 μB or less. Plain r²SCAN also gives moments, small or large, to many metals that have no magnetic order.", "Without a U, r²SCAN+rVV10 can turn an insulating sulfide or selenide with moments into a metal, as r²SCAN did GaV₄S₈ in our tests, though most such metals had no gap in HSE06 either."], "caution": "Some of these results are doubtful; see the notes after them.", "values": {"magnetic_order": "antiferromagnetic", "kind_of_order_is_decided_in_this_method": true, "net_moment_μB_per_formula_unit": 0.0, "site_moments_μB": {"Cr": [2.59, -2.59], "S2": [0.05, -0.05]}, "with_spin_orbit": {"sizes_of_spin_moments_μB": {"Cr": 2.58}}, "without_it_on_the_same_k_points": {"sizes_of_spin_moments_μB": {"Cr": 2.58}}, "list_of_orders": [{"order": "the ground state's order (spins opposed in all of the Cr–Cr pairs at 3.37 Å, none at 3.51 Å and none at 7.46 Å)", "energy_meV_per_magnetic_atom": -14.1}, {"order": "spins opposed in all of the Cr–Cr pairs at 3.37 Å, none at 3.51 Å and all at 7.46 Å", "energy_meV_per_magnetic_atom": -10.5}, {"order": "parallel spins", "energy_meV_per_magnetic_atom": 0}, {"order": "spins opposed in all of the Cr–Cr pairs at 3.37 Å, half at 3.51 Å and all at 7.46 Å", "energy_meV_per_magnetic_atom": 3.6}]}, "structure": {"cell": {"a": 5.977, "b": 10.322, "c": 7.531, "beta": 86.83}, "sites": [["Hg", "4g", 0, 0.1344, 0], ["Cr", "4h", 0, 0.3425, 0.5], ["Ti", "2c", 0, 0, 0.5], ["S", "4i", 0.3443, 0, 0.313], ["S", "8j", 0.1572, 0.1725, 0.675]], "relaxed_in": "r²SCAN+rVV10", "starting_structure": "a calculated one from the Alexandria database"}, "ground_state": {"method": "r²SCAN+rVV10", "program": "dft", "energy_above_hull_meV_per_atom": 126}, "notes_on_the_results": {"notes": ["By their coarse meshes of k-points, the list's energies can be several meV off.", "The crystal's relaxation moved far from the starting structure.", "The crystal's strongest bonds, judged by their lengths, formed layers before its relaxation, and now form a three-dimensional network.", "Spins are opposed in all of the Cr–Cr pairs at 3.25 Å and in none at 3.55 Å. The spins form (010) layers 1.9 to 3.3 Å apart, two up and two down.", "This is the lowest state found from 18 collinear starts. The list's distances and energies, per Cr, are from rougher runs with fewer k-points, on the structure relaxed from parallel spins. With the two compared states relaxed and with the full k-points, this state lies 25 meV per Cr below parallel spins. The list leaves out further states, from +6.5 up."]}}